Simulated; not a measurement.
{"formula": "K2Cr2SnS6", "space_group": "C2/m", "property": "Mössbauer parameters", "of": {"nucleus": "119Sn"}, "method": {"name": "r²SCAN", "program": "dft", "known_error": "In our tests its isomer shifts missed 27 measured ones by 0.12 mm/s on average, and its splittings were typically a quarter off, and too large for tin(II)."}, "notes": ["The parameters are for atoms at rest. Velocities are for the γ ray of 23.87 keV. The splitting has the sign of eQVzz, for the excited level's tabulated quadrupole moment Q of −132 mb (Stone, IAEA, INDC(NDS)-0833, 2021).", "The hyperfine field rests on the calculated magnetic order, leaves out its orbital and dipolar parts, and isn't given as a value. At Sb in Pd₂MnSb it was 15% too large (Phys. Rev. C 13, OSTI 7362589).", "The isomer shift is against CaSnO₃ or SnO₂, from the density at the nucleus by a straight line that is fitted to the measured shifts of 27 sites. How well it ranks similar crystals hasn't been tested.", "Spin–orbit coupling is left out, which can move the gradients at and beside Sn. In our tests it moved some heavy elements' by next to nothing, and Bi's in Bi₂Se₃ by over half.", "The gradients are those of the magnetic state, whose order, uneven filling of the orbitals or slight distortion can give a site a gradient or an asymmetry that the structure's symmetry forbids.", "The remaining notes are on the crystal's structure and ground state.", "r²SCAN can choose the wrong magnetic order, or give one to a crystal that really has none."], "caution": "The crystal's structure or ground state is in some doubt; see the notes after the results.", "structure": {"cell": {"a": 6.255, "b": 10.884, "c": 7.7, "beta": 105.17}, "sites": [["K", "4g", 0, 0.1641, 0], ["Cr", "4h", 0, 0.3329, 0.5], ["Sn", "2c", 0, 0, 0.5], ["S", "4i", 0.289, 0, 0.3185], ["S", "8j", 0.2321, 0.1742, 0.6794]], "relaxed_in": "r²SCAN", "starting_structure": "a calculated one from the Alexandria database"}, "values": {"sites": {"Sn": {"isomer_shift_mm_per_s": 1.23, "quadrupole_splitting_mm_per_s": 0.23, "Vzz_1e21_V_per_m2": -2.57, "asymmetry": 0.7, "Vzz_axis": "at 12° to its shortest bond (to S)", "contact_hyperfine_field_T": null}}}, "ground_state": {"method": "r²SCAN", "program": "dft", "energy_above_hull_meV_per_atom": 0, "magnetic_order": "antiferromagnetic"}, "notes_on_the_results": {"notes": ["At Sn the calculation gives a contact hyperfine field of zero.", "By Löwdin's projections, Sn's valence shell holds 1.19 s and 1.97 p electrons, of which the p orbital along the axis of Vzz holds 0.66 electrons, and the two across it 0.65 each on average. These counts move charge from anions to cations, so they compare only between sites with like neighbours, and to about 0.03 electron. In our tests an imbalance of under 0.2 electron followed the gradient poorly. In a few test crystals an s electron was worth about +3.6 mm/s of shift, and a p electron −0.4.", "The remaining notes are on the crystal's structure and ground state.", "Without a U, the gap in r²SCAN of a compound with moments on an open d shell can be several times too narrow."]}, "run_times": {"this_property": ["r²SCAN single point with electric field gradients (22 atoms, 80 k-points, spin-polarised): 50 s on 16 vCPUs (Intel Xeon).", "r²SCAN single point (22 atoms, 80 k-points, spin-polarised): 20 s on 16 vCPUs (AMD EPYC).", "Together these used 19 vCPU-minutes."]}}